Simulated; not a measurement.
{"formula": "Ga2S3", "space_group": "Cc", "property": "a calculation that gave no result", "of": {"calculation": "a search for hops in a learned potential", "settings": {"ion": "Ga", "by": "interstitial"}}, "method": {"name": "a search for hops in a learned potential, for the crystal as relaxed in r²SCAN", "program": "UPET 0.3.1, and the DFT code"}, "notes": ["The remaining notes are on the crystal's structure and ground state.", "The gap in r²SCAN is typically 20 to 30% too narrow, by our tests."], "caution": "Some of these results are doubtful; see the notes after them.", "structure": {"cell": {"a": 11.254, "b": 6.458, "c": 7.059, "beta": 121.07}, "sites": [["Ga", "4a", 0, 0.0664, 0], ["Ga", "4a", 0.1591, 0.4023, 0.4903], ["S", "4a", 0.0303, 0.4128, 0.1076], ["S", "4a", 0.2021, 0.0893, 0.6343], ["S", "4a", 0.3631, 0.413, 0.117]], "relaxed_in": "r²SCAN", "starting_structure": "a measured one from the Crystallography Open Database"}, "ground_state": {"method": "r²SCAN", "program": "dft", "energy_above_hull_meV_per_atom": 0, "magnetic_order": "none"}, "notes_on_the_results": {"notes": ["No barrier is given for interstitial Ga, since the search in the learned potential failed to reach the saddle of a hop that may decide the barrier, and a second search, in PET-OMat, gave no sound path either. So DFT had no sound path to calculate. The search ran in the learned potential PET-MAD, in a supercell of 60 atoms that repeats every 11.3 Å, with the crystal's lattice held. The interstitial and its saddles were then relaxed again in a cell of 300 atoms (19.4 Å), whose energies are given. The potential has no notion of charge. The interstitial can rest in several forms. Form A is at (0.73, 0.26, 0.46), with 3 S at 2.29 to 2.39 Å and 1 Ga at 2.38 Å. Form B, which is 0.83 eV lower, is at (0.82, 0.42, 0.49), with 4 S at 2.28 to 2.36 Å. Form C, which is 0.40 eV higher, is at (0.79, 0.63, 0.37), with 3 S at 2.40 to 2.67 Å and 3 Ga at 2.83 to 3.21 Å. Form D, which is 0.54 eV higher, is at (0.27, 0.09, 0.49), with 3 S at 2.21 to 2.53 Å and 1 Ga at 2.38 Å (1 atom of S has moved 1.0 Å). Energies are counted from the interstitial's lowest form. The interstitial's lowest hops are one from form A to form C, of 2.68 Å, with its saddle at 0.72 eV in the smaller cell; one from form B to form A, of 1.37 Å, at 0.83 eV in the smaller cell; one from form B to form C, of 1.56 Å, at 1.24 eV in the smaller cell; one from form A to form A, in which 2 atoms move together, by 3.16 and 2.50 Å, at 1.27 eV in the smaller cell; one from form B to form D, in which 2 atoms move together, by 3.80 and 2.37 Å, at 1.43 eV in the smaller cell. A saddle that is given only for the smaller cell couldn't be followed into the larger. Of 40 candidate hops, 18 were followed to a saddle. As the potential relaxes them, without DFT, the hops that it followed to a saddle cross the crystal along c at 1.24 eV, which is at best an upper limit. That figure doesn't count as a value. Halfway along, and roughly relaxed by the potential in the smaller cell, one hop whose saddle wasn't reached lies at 0.64 eV. The search broke down there, so that is no result. Its band had its highest image at 3.59 eV when given up, which is no result either. The search was then repeated with PET-OMat as the potential. As the potential relaxes them, without DFT, the hops that it followed to a saddle cross the crystal along c at 0.38 eV, which fails a check and may be far off. That figure doesn't count as a value. Every barrier, place, length and energy here, but the perfect crystal's, comes from structures that the learned potential relaxed and DFT didn't. Fixed settings of the search for hops, unless a run says otherwise: BFGS relaxes the defect's forms to 0.015 eV/Å or for 150 steps, whichever comes first. A band starts with 5 to 9 images between its ends, and has springs of 1 eV/Å² and the improved tangent. FIRE moves it to 0.3 eV/Å or for 25 steps, and then, with its top image climbing and looser limits for the others, to 0.04 eV/Å or for 80 steps. A band that passes a resting place is split there. A top image that hasn't settled is then moved on its own, by BFGS. A hop is given up if its ends relax to other places, if over 0.12 eV/Å is left on its top image, or if an atom jumps over 2.2 Å between images. In a larger cell BFGS relaxes each form and saddle to 0.01 eV/Å or for 110 steps, with a saddle kept from moving along its band. Any band still running 120 minutes into the search is stopped, and so is any relaxation at 180 minutes. Within one search, any second potential only recalculates the energies, with no atom moved, and its figures aren't given here.", "In hindsight, the atoms don't move in step in the hop whose moves are 3.80 and 2.37 Å, though they're said to move together. At the top of its path, at least one of them has under a third of the fastest one's pace, for the length of its move."]}, "run_times": {"this_calculation": ["The learned potential PET-MAD, relaxations and nudged elastic bands for an interstitial's hops (61 atoms, at least 18 paths, minima and saddles relaxed again with 301 atoms): 79 min on 16 vCPUs (Intel Xeon).", "The learned potential PET-OMat, relaxations and nudged elastic bands for an interstitial's hops (61 atoms, at least 18 paths, minima and saddles relaxed again with 301 atoms): 69 min on 16 vCPUs (Intel Xeon).", "Together these used 39 vCPU-hours."]}}